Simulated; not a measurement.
{"material": "amorphous C₄₂H₂₉Si₂₉ at 2.321 g/cm³", "nominal_atomic_percent": {"C": 42.0, "H": 29.0, "Si": 29.0}, "how_its_cells_were_made": "Learned potentials (NEPs) cooled 6 melts of about 124 atoms (starting temperature 3400 to 4000 K) at 7.4 to 31 K/ps, at the stated density. Of several coolings of each, the amorphous one of lowest energy was annealed by the learned potential PET-MAD. The amorphous ones were 6 from the NEP fitted to PBEsol. VASP, in r²SCAN+rVV10 without spin, then relaxed each glass's atoms at 0 K. Springs hindered gas molecules from forming while it was hot. The density is an input. So fast a quench leaves far more dangling bonds than a real film has, and the composition may really crystallise or unmix.", "cell": "Number 2 of 6. One cell's values scatter about the glass's.", "atoms_in_the_cell": {"C": 52, "H": 36, "Si": 36}, "structure": {"method": "A learned potential's quench, last relaxed in r²SCAN+rVV10 by our DFT code.", "cubic_cell_side_angstrom": 10.615, "positions_angstrom": {"C": [[10.51, 4.05, 0.38], [2.69, 9.93, 6.96], [5.19, 3.62, 0.03], [3.88, 3.3, 4.25], [9.38, 1.8, 4.64], [1.22, 8.6, 0.69], [8.84, 6.06, 5.2], [9.68, 6.61, 10.42], [5.68, 1.82, 6.77], [3.13, 5.95, 7.72], [7.4, 1.15, 9.13], [1.22, 4.31, 10.4], [1.8, 5.66, 10.28], [4.77, 4.54, 1.23], [1.89, 3.04, 10.18], [0.94, 3.11, 3.08], [0.53, 8.02, 5.46], [3.6, 8.43, 9.56], [7.94, 1.67, 10.56], [9.1, 9.55, 10.21], [5.89, 1.94, 2.22], [8.34, 10.25, 2.59], [8.2, 4.31, 8.9], [9.0, 7.78, 2.37], [1.44, 0.4, 9.54], [7.73, 4.55, 1.28], [4.32, 9.67, 1.7], [1.78, 9.87, 3.21], [9.46, 9.17, 2.87], [3.91, 0.4, 4.61], [3.7, 9.0, 6.21], [10.27, 10.37, 6.7], [6.45, 1.75, 3.72], [1.02, 0.03, 4.26], [2.1, 2.95, 7.26], [10.02, 2.53, 7.9], [6.54, 7.46, 0.34], [4.38, 0.86, 9.6], [6.39, 6.38, 3.22], [6.28, 9.43, 8.36], [4.58, 9.73, 5.18], [1.56, 2.22, 6.0], [0.93, 6.0, 2.4], [0.78, 8.13, 8.51], [0.04, 0.82, 1.56], [0.08, 5.54, 7.44], [8.41, 4.74, 5.85], [8.65, 4.7, 2.57], [8.84, 9.83, 6.92], [3.26, 1.64, 1.52], [8.22, 9.85, 5.46], [1.55, 5.15, 5.19]], "H": [[9.94, 7.22, 2.3], [7.55, 9.0, 5.26], [5.6, 6.83, 8.47], [5.96, 7.37, 3.4], [3.15, 8.21, 5.68], [7.39, 9.71, 2.44], [3.19, 2.85, 7.37], [8.47, 6.96, 5.75], [2.2, 8.91, 3.55], [7.2, 4.71, 8.73], [4.85, 9.01, 4.39], [3.45, 7.22, 1.4], [3.68, 6.4, 6.9], [8.73, 7.22, 8.03], [7.41, 4.37, 5.64], [9.07, 2.86, 4.63], [5.05, 9.03, 2.19], [6.23, 8.18, 1.11], [1.39, 8.05, 4.77], [10.32, 2.97, 0.42], [6.3, 8.99, 7.36], [5.53, 10.0, 5.64], [6.76, 1.95, 6.58], [5.92, 5.67, 3.9], [2.86, 5.55, 10.52], [4.32, 4.27, 4.56], [3.25, 6.95, 3.72], [8.94, 8.74, 7.06], [3.85, 5.39, 8.33], [3.84, 5.1, 1.07], [1.67, 2.99, 2.28], [5.41, 2.79, 7.23], [4.34, 8.46, 6.91], [6.95, 2.72, 3.91], [8.35, 4.01, 3.36], [5.44, 4.17, 9.73]], "Si": [[10.07, 6.84, 8.59], [7.97, 0.63, 4.19], [0.73, 6.79, 0.76], [8.54, 2.5, 8.98], [8.26, 6.35, 3.43], [0.46, 9.63, 2.01], [4.99, 1.84, 4.95], [3.33, 0.14, 2.85], [3.13, 8.52, 0.74], [10.33, 1.55, 6.3], [0.12, 1.48, 3.38], [0.39, 9.41, 9.81], [4.86, 0.65, 0.96], [9.3, 4.33, 7.35], [2.28, 0.57, 5.57], [3.73, 2.48, 10.29], [8.05, 10.07, 8.66], [6.26, 5.79, 1.44], [8.93, 4.92, 10.49], [10.1, 9.49, 4.79], [8.49, 7.88, 0.47], [2.0, 6.13, 3.74], [1.77, 4.87, 7.05], [1.1, 2.17, 8.64], [1.5, 1.4, 0.56], [10.53, 4.47, 2.3], [2.34, 7.14, 8.91], [6.85, 2.89, 0.87], [1.94, 3.42, 4.6], [0.01, 6.23, 5.67], [5.52, 8.02, 9.37], [4.34, 3.07, 2.44], [8.92, 0.37, 0.9], [0.94, 9.11, 6.96], [3.06, 10.23, 8.86], [5.78, 0.7, 8.38]]}}, "density": {"method": "It's an input.", "g_per_cm3": 2.32}, "pressure": {"method": "The static pressure at that density, in r²SCAN+rVV10 by our DFT code.", "known_error": "It was within 1.5 GPa of VASP's in 19 films. It depends on the quench, and isn't a prediction of a deposited film's stress.", "gpa": -1.9}, "thermal_conductivity": {"method": "Calculated by the harmonic theory of Allen and Feldman, in r²SCAN+rVV10 without spin, by our plane-wave PAW DFT code. That relaxed the cell's atoms again at its volume, to 0.003 eV/Å, and found its force constants by perturbation theory, at 500 eV and the k-point (¼, ¼, ¼). They were interpolated to 4×4×4 wavevectors. The long-ranged forces of the Born charges are left out in this cell, where the filled and empty levels at that k-point, which may be a defect's, lie within 0.5 eV, and the levels there are smeared by 0.05 eV. A mode's diffusivity sums its couplings to the others by the heat flux, and we gave that sum's delta function a Gaussian's standard deviation of 1.9 meV, which is four spacings of the lower half of the modes. The modes have Bose–Einstein statistics, and the structure is frozen at every temperature. Anharmonicity, the long free paths of sound waves, any electrons' heat and a film's interfaces are left out.", "known_error": "It failed its check, and can read far too low. For 17 films of silicon nitride, silicon and carbon at room temperature, it gave a median 0.7 of the measured value, and 0.4 to 1.0 for eight in ten. It told them apart no better than one constant does. Hydrogenated silicon came out at a third of the measured value, and a bulk diamond-like carbon at under a tenth. Three carbon films read 0.8 to 1.5 at room temperature, and 0.4 to 0.9 at 100 K.", "cautions": ["Some of these results are doubtful; see the notes after them."], "at_300_k_w_per_m_k": 0.958, "along_x_y_and_z_at_300_k_w_per_m_k": [0.816, 0.946, 1.11], "by_temperature_w_per_m_k": {"100 K": 0.389, "150 K": 0.606, "200 K": 0.765, "250 K": 0.877, "300 K": 0.958, "400 K": 1.06, "500 K": 1.12, "600 K": 1.15}, "notes_on_the_results": {"cautions": ["In this cell, halving or doubling the Gaussian changes the value at 100 K by 21%."]}}, "run_times": ["r²SCAN+rVV10 relaxation, perturbation theory and Allen–Feldman sums in our DFT code (124 atoms): 514 s on 16 vCPUs (AMD EPYC)."]}